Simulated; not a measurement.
{"formula": "Ti3Cu4In", "space_group": "P4/mmm", "property": "plasma frequency and Fermi velocity", "method": {"name": "r²SCAN", "program": "The DFT code and BoltzTraP2 26.3.1", "known_error": "In our tests on 28 metals, its plasma frequencies missed the measured ones by 13% in the median and were mostly too high, most of all in the magnets Fe and FeSn, at 1.7 and 2.6 times the measured."}, "notes": ["BoltzTraP2 interpolated the bands from 168 irreducible k-points. The sums over the Fermi surface are at 300 K, without spin–orbit coupling. The plasma frequency is Drude's, unscreened. All electrons are taken to have one mean free path λ, which isn't calculated. Correlations that make electrons heavier are left out.", "These are the figures of the magnetic order that is given, and can change much with that order.", "The remaining notes are on the crystal's structure and ground state.", "r²SCAN can give a metal moments that are too large, or that the real one lacks, and can choose the wrong order."], "caution": "The crystal's structure or ground state is in some doubt; see the notes after the results.", "values": {"plasma_frequency_eV": 3.49, "rms_fermi_velocity_1e5_m_per_s": 3.51, "resistivity_times_mean_free_path_1e-16_ohm_m2": 15.2, "lowest_plasma_frequency_eV": 2.84, "highest_plasma_frequency_eV": 3.78, "resistivity_times_mean_free_path_along_best_axis_1e-16_ohm_m2": 13.2, "resistivity_times_mean_free_path_along_worst_axis_1e-16_ohm_m2": 21.9, "spin_polarisation_of_current_percent": -29}, "structure": {"cell": {"a": 4.236, "c": 6.552}, "sites": [["Ti", "1a", 0, 0, 0], ["Ti", "1b", 0, 0, 0.5], ["Ti", "1c", 0.5, 0.5, 0], ["Cu", "4i", 0, 0.5, 0.2506], ["In", "1d", 0.5, 0.5, 0.5]], "relaxed_in": "r²SCAN", "starting_structure": "a calculated one from the Alexandria database"}, "ground_state": {"method": "r²SCAN", "program": "dft", "energy_above_hull_meV_per_atom": 92, "magnetic_order": "ferromagnetic", "kind_of_order_is_decided_in_this_method": false}, "notes_on_the_results": {"notes": ["The plasma frequency is 3.78 eV in the ab plane and 2.84 along c, with a root mean square of 3.49.", "The resistivity times λ is 13.2 × 10⁻¹⁶ Ω m² in the ab plane and 21.9 along c, with a harmonic mean of 15.2.", "The mean plasma frequency is 2.08 eV for the majority spin and 2.80 eV for the minority spin, which add in squares. In these sums the two spins have 0.29 and 0.26 states per eV and atom, with root-mean-square velocities of 2.88 and 4.09 × 10⁵ m/s. With one relaxation time, the current's spin polarisation is 29%, in favour of the minority spin.", "The remaining notes are on the crystal's structure and ground state.", "The magnetic order is undecided, since the lowest states are too close to rank with confidence."]}, "run_times": {"this_property": ["r²SCAN single point with band energies, 3 runs (8 atoms, 784 k-points, spin-polarised): from 10 s (bands at 75 k-points) to 21 s (bands at 320 k-points) on 16 vCPUs (AMD EPYC), summing to 47 s.", "BoltzTraP2, band interpolation and Boltzmann transport, 2 runs (8 atoms, 12 bands): 5 s (75 irreducible k-points) and 5 s (168 irreducible k-points) on 4 vCPUs (Intel Xeon).", "Together these used 13 vCPU-minutes."]}}